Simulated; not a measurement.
{"title": "Diffusion of Ge through hexagonal VN, by V vacancies", "series": ["Ge in conducting nitrides, on a metal's site", "Guests in hexagonal VN, on the V site"], "method": "Plane-wave PAW DFT in our DFT code, in a neutral periodic cell of the ideal crystal, of fixed size, at 0 K, with no zero-point energy or spin–orbit coupling. The learned potential PET-OMat-S 1.0 proposed starting structures, and gives none of the values. r²SCAN relaxed them with quicker settings: a 2×2×2 k-mesh, a smearing of 0.2 eV, coarser grids, larger cores for a host's late metals, and plane waves that fade out around 390 eV. r²SCAN's energies are single points at those structures, on a 6×6×6 mesh (interpolated from a coarser one) with that cutoff at 510 eV and a search for lower electronic and magnetic states, and are extrapolated from a smearing of 0.1 eV to none. PBEsol, RPBE and optB86b-vdW gave single points on the coarse mesh, with spin only where r²SCAN has moments and with those structures stretched to each one's own lattice, and take r²SCAN's correction for the mesh.", "search": "The potential found 10 forms and tried 44 paths between them. r²SCAN then made 12 relaxations, screened the saddles that could matter by single points, and made 11 climbing-image elastic bands, from bent starts. No saddle's vibrations were calculated. The search allows one vacancy, within 4.8 Å of the guest, and at most one host atom on a wrong site, so it leaves out clusters of vacancies. This is diffusion through the perfect lattice, while in a real film grain boundaries are often much faster.", "definitions": "The migration barrier is the highest saddle of the lowest path found on which the guest can travel without end, over the defect's lowest form. The pair has to travel as a whole, so the vacancy must also get round the guest, or leave it and come back. A binding energy is positive where the two attract. The activation energies are the highest saddle over the lone guest on its site, with and without the cost of making the vacancy, and hold at low temperature while few guests are paired. But where a vacancy costs less than the binding energy, most guests on these sites are paired in equilibrium, so the one with equilibrium vacancies counts from the pair, and equals the migration barrier. Clusters aren't allowed for. A guest that prefers another sort of site has to pay that difference too. A removed host atom goes to a reservoir at either of two limits. Each is where the host meets that pure element (body-centred cubic V; N₂ gas) or, if that comes first, where the other element's vacancies cost nothing. Each method has its own limits, which are named as in r²SCAN. These are outer bounds, which ignore antisites, the host's other compounds and any that the guest would form. A relaxation volume is by how much the defect would swell the crystal at a fixed shape (which the bulk modulus also assumes), and directions are on the conventional cell's three axes.", "known_errors": "Against measurements, the main method's activation energies with equilibrium vacancies, taken at a pure element's chemical potential or midway between the two and not at these records' narrower limits, were 51% off on average (2.25 eV, and at worst 101% too high, for Mo in MoSi₂) for 10 cases in TiC, ZrC, NbC, NiAl, MoSi₂, TiSi₂, CoSi₂ and TiN, and 9 were too high. That misses our mark for the values. The other functionals erred alike. The cell's size and the search's limits explain a part. The rest, which wasn't tested, is probably that real samples are off stoichiometry, and diffuse by clusters of defects or along boundaries. So diffusion in a real film may be many decades faster. The barrier wasn't checked apart from the other terms. In tests, a final mesh 1.6 times as dense moved 9 barriers by 0.01 eV on average (0.4% of their size, and 0.03 eV at most), and 21 vacancies' formation energies by 0.03 eV on average (1.4% of their size, and 0.13 eV at most). Cells of twice the size moved 14 barriers by 0.09 eV on average (3.0% of their size, and 0.39 eV at most), and 12 vacancies' formation energies by 0.07 eV on average (2.3% of their size, and 0.29 eV at most). VASP in our DFT code's place moved 7 barriers by 0.01 eV on average (0.3% of their size, and 0.02 eV at most), and 4 vacancies' formation energies by 0.01 eV on average (0.3% of their size, and 0.02 eV at most). The search can miss a lower path or form. Of 53 routes that a test searched again, twice as hard and with other potentials, 4 ended with a saddle or a resting form over 0.1 eV lower, and 2 with one that much higher, by up to 23% of the barrier. Binding energies are less sure in proportion. The denser mesh moved 7 of them by 0.03 eV on average (9% of their size, and 0.06 eV at most), and the larger cells moved 10 by 0.04 eV (10%, and 0.14 eV at most).", "doubts": ["Some of these results are doubtful; see the notes after them."], "host": {"name": "hexagonal VN", "structure": "WC type", "space_group": "P-6m2 (187)", "r²SCAN lattice constants, Å": [2.728, 2.728, 2.633], "r²SCAN bulk modulus, GPa": 359, "supercell": "128 sites, at least 10.53 Å from their images", "formation energy, eV per atom": {"r²SCAN": -1.35, "PBEsol": -1.38, "RPBE": -0.97, "optB86b-vdW": -1.37}, "r²SCAN mean Bader charges, e": {"V": 1.49, "N": -1.49}, "r²SCAN chemical potentials, in eV from the pure elements'": {"V-rich": {"V": 0.0, "N": -2.71}, "N-rich": {"V": -2.71, "N": 0.0}}}, "values": {"migration barrier, eV": {"r²SCAN": 2.62, "PBEsol": 2.76, "RPBE": 2.59, "optB86b-vdW": 2.71}, "vacancy's formation energy, eV": {"against pure V": {"r²SCAN": 4.66, "PBEsol": 4.79, "RPBE": 4.03, "optB86b-vdW": 4.69}, "V-rich": {"r²SCAN": 4.66, "PBEsol": 4.79, "RPBE": 4.03, "optB86b-vdW": 4.69}, "N-rich": {"r²SCAN": 1.95, "PBEsol": 2.03, "RPBE": 2.08, "optB86b-vdW": 1.96}}, "activation energy with equilibrium vacancies, eV": {"V-rich": {"r²SCAN": 6.74, "PBEsol": 7.18, "RPBE": 6.16, "optB86b-vdW": 6.97}, "N-rich": {"r²SCAN": 4.03, "PBEsol": 4.42, "RPBE": 4.22, "optB86b-vdW": 4.23}}, "binding energy of the lowest pair, eV": {"r²SCAN": 0.54, "PBEsol": 0.37, "RPBE": 0.46, "optB86b-vdW": 0.44}, "activation energy at a fixed concentration of vacancies, eV": {"r²SCAN": 2.09, "PBEsol": 2.39, "RPBE": 2.13, "optB86b-vdW": 2.28}, "r²SCAN binding energy of a pair 4.72 Å apart, partly with the quicker settings, eV": -0.02, "the path's highest hop that moves the guest": {"in which": "the guest moves 1.44 Å", "its top over the lowest pair, eV": {"r²SCAN": 0.51, "PBEsol": 0.46, "RPBE": 0.46, "optB86b-vdW": 0.46}}, "directions": "That barrier is for travel within the (0 0 1) plane or any equivalent. A vacancy that goes further than 4.8 Å from the guest wasn't tried, and might open more directions at that barrier.", "migration barrier in all three dimensions (an upper bound), eV": {"r²SCAN": 3.01, "PBEsol": 3.0, "RPBE": 2.82, "optB86b-vdW": 2.95}, "agreement": "r²SCAN, PBEsol, RPBE and optB86b-vdW put the migration barrier from 2.59 to 2.76 eV, a spread of 6% of r²SCAN's value."}, "rates": {"about": "Each is log₁₀ of a rate in s⁻¹, as ν exp(−E/kT) with that functional's energy. ν is 5.9 THz, the frequency in a sine-shaped well of the limiting hop's r²SCAN height, length and mass. That leaves out the entropy and the number of equivalent hops, which can add two or more decades, and an error of 0.1 eV is 0.75 decades at 400 °C.", "one pair's passages over the highest saddle": {"100 °C": {"r²SCAN": -22.6, "PBEsol": -24.4, "RPBE": -22.2, "optB86b-vdW": -23.9}, "400 °C": {"r²SCAN": -6.9, "PBEsol": -7.9, "RPBE": -6.6, "optB86b-vdW": -7.5}, "800 °C": {"r²SCAN": 0.5, "PBEsol": -0.2, "RPBE": 0.6, "optB86b-vdW": 0.0}}}, "the lowest form, in r²SCAN": {"form": "The guest is on a site of V, 0.65 Å from its centre. Empty site: V (2.0 Å from the guest).", "guest's nearest atoms' distances, Å": {"N": [1.86, 1.86, 1.86]}, "guest's Bader charge, e": 1.55, "guest's Bader volume, Å³": 9.8, "guest's moment, μB": -0.02, "relaxation volume, Å³": 2.8, "atoms around the guest (x y z from it, Å)": "N 0.00 1.72 0.70; N -1.49 -0.86 0.70; N 1.49 -0.86 0.70; N 1.42 -0.82 -2.04; N -1.42 -0.82 -2.04; N 0.00 1.63 -2.04; V -1.38 -2.36 -0.66; V 1.38 -2.37 -0.66; V 2.74 -0.01 -0.66; V 1.36 2.38 -0.66; V -2.74 -0.01 -0.66; V -1.36 2.38 -0.66; N 0.00 -3.13 0.68; N 2.71 1.56 0.68; N -2.71 1.56 0.68; V 0.00 0.00 -3.26; V -1.39 -2.35 2.00; V 1.39 -2.35 2.00; V 2.73 -0.03 2.00; V 1.34 2.38 2.00; V -2.73 -0.03 2.00; V -1.34 2.38 2.00"}, "the highest saddle, in r²SCAN": {"on a hop in which": "an atom of V moves 2.67 Å", "that atom's nearest atoms' distances, Å": {"N": [1.85, 1.85, 2.16, 2.16, 2.38, 2.38], "V": [2.23]}, "guest's nearest atoms' distances, Å": {"N": [2.07, 2.07, 2.08, 2.08, 2.18, 2.18], "V": [2.62, 2.66, 2.66, 2.66]}, "guest's Bader charge, e": 1.56, "guest's Bader volume, Å³": 8.9, "guest's moment, μB": -0.01, "relaxation volume, Å³": 3.5, "atoms around the guest (x y z from it, Å)": "N 1.32 -0.73 1.41; N 1.32 -0.73 -1.41; N -1.38 -0.70 1.38; N -1.38 -0.70 -1.38; N 0.00 1.71 1.35; N 0.00 1.71 -1.35; V 1.35 -2.25 0.00; V 0.00 0.10 2.66; V 0.00 0.10 -2.66; V -1.36 -2.29 0.00; V -2.71 0.10 0.00; V -1.38 2.47 0.00; V 1.36 2.52 0.00; N 0.00 -3.05 1.31; N 0.00 -3.05 -1.31; N 2.65 1.72 1.39; N 2.65 1.72 -1.39; N -2.72 1.68 1.31; N -2.72 1.68 -1.31"}, "path": {"about": "Energies here are r²SCAN's with the quicker settings, over form A, which is the lowest with the final ones. These hops can be repeated without end, and each round advances the guest by 2.36 Å along [1 2 0] on average.", "forms": {"A": {"energy, eV": 0.0, "form": "The guest is on a site of V, 0.65 Å from its centre. Empty site: V (2.0 Å from the guest)."}, "B": {"energy, eV": 0.13, "form": "The guest is on a site of V, 0.12 Å from its centre. Empty site: V (2.8 Å from the guest)."}, "C": {"energy, eV": 0.55, "form": "The guest is on a site of V, 0.01 Å from its centre. Empty site: V (4.7 Å from the guest)."}, "D": {"energy, eV": 0.47, "form": "The guest lies off the sites, 1.37 Å from the nearest. Empty sites: V (1.4 Å from the guest), V (1.4 Å from the guest)."}}, "hops": [{"from": "B", "to": "C", "in which": "an atom of V moves 2.67 Å", "top, eV": 2.74}, {"from": "C", "to": "B", "in which": "an atom of V moves 2.67 Å", "top, eV": 2.74}, {"from": "B", "to": "D", "in which": "the guest moves 1.44 Å", "top, eV": 0.57}, {"from": "D", "to": "B", "in which": "the guest moves 1.44 Å", "top, eV": 0.57}, {"from": "B", "to": "B", "in which": "an atom of V moves 2.71 Å", "top, eV": 2.55}]}, "notes_on_the_results": {"doubts": ["The final run for the highest saddle fell 0.11 eV into another electronic or magnetic state, and the atoms weren't relaxed again."]}, "run_times": ["r²SCAN relaxation of the perfect supercell, in our DFT code (128 atoms): 50 s on 16 vCPUs (AMD EPYC).", "r²SCAN single points at the full cutoff, on the fine mesh with a search for lower electronic states, and on the coarse mesh, in our DFT code, 2 runs (127 to 128 atoms): 379 to 614 s each on 32 vCPUs (AMD EPYC).", "single points in PBEsol, RPBE, optB86b-vdW, in our DFT code, 2 runs (127 to 128 atoms): 97 to 128 s each on 8 vCPUs (AMD EPYC).", "relaxations of a reference crystal or molecule in each functional, in our DFT code, 8 runs (1 to 8 atoms): 8 to 26 s each on 8 vCPUs (AMD EPYC).", "a search for forms and paths with the learned potential PET-OMat-S 1.0, which only proposes structures (127 atoms): 417 s on 8 vCPUs (Intel Xeon).", "a stretch of the search for the lowest path, which is many r²SCAN relaxations and elastic bands, in our DFT code (127 atoms): 245 s on one H100.", "r²SCAN single points at the full cutoff, on the fine mesh with a search for lower electronic states, and on the coarse mesh, in our DFT code, 6 runs (127 to 128 atoms): 43 to 119 s each on one H100.", "single points in PBEsol, RPBE, optB86b-vdW, in our DFT code, 2 runs (127 to 128 atoms): 10 to 162 s each on one H100.", "a search for single sites' forms with the learned potential PET-OMat-S 1.0, which only proposes structures, 2 runs (127 to 128 atoms): 72 to 734 s each on 4 vCPUs (AMD EPYC).", "r²SCAN relaxations of one site, in our DFT code, 2 runs (127 to 128 atoms): 66 to 91 s each on 8 vCPUs (AMD EPYC, AMD EPYC 9755)."]}